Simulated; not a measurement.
{"formula": "Ba3SnNb2O9", "space_group": "P-3m1", "property": "relaxed structure and formation energy", "method": {"name": "r²SCAN", "program": "dft", "known_error": "On oxides and halides in our tests, it missed measured formation enthalpies by 0.07 eV per atom and volumes by 1% on average. Its competing phases and elements may have used any of our builds. Put on one zero, their energies agreed within 0.13 meV per atom in nine of ten, but about one magnetic run in fifty ended in another state."}, "notes": ["A learned potential took the relaxation's first steps, and DFT finished it. No distortion of lower symmetry was looked for, except any that an order of spins or orbitals brings, so the crystal may be unstable against one.", "The values with spin–orbit coupling rest on a further run, with no atom moved. All the others leave it out.", "The hull is built from a list of measured and predicted phases of these elements, in the same method. Most of those were relaxed by a learned potential and then loosely by DFT, which in a few left the potential's cell as it was.", "In our tests the cohesive energies of 22 transition metals missed by 0.4 eV per atom on average, and a compound carries its elements' errors in proportion.", "A label such as Ba1 counts that element's sites, in the structure's order.", "Our list of phases has no other structure of this formula, so none was compared.", "The gap in r²SCAN is typically 20 to 30% too narrow, by our tests."], "structure": {"cell": {"a": 5.915, "c": 7.655}, "sites": [["Ba", "1a", 0, 0, 0], ["Ba", "2d", "1/3", "2/3", 0.3035], ["Sn", "1b", 0, 0, 0.5], ["Nb", "2d", "1/3", "2/3", 0.8342], ["O", "3e", 0.5, 0, 0], ["O", "6i", 0.1746, 0.8254, 0.7045]], "relaxed_in": "r²SCAN", "before_relaxation": {"source": "a calculated one from the Alexandria database", "space_group": "P-3m1", "cell": {"a": 5.996, "c": 7.76}, "sites": [["Ba", "1a", 0, 0, 0], ["Ba", "2d", "1/3", "2/3", 0.2987], ["Sn", "1b", 0, 0, 0.5], ["Nb", "2d", "1/3", "2/3", 0.8328], ["O", "3e", 0.5, 0, 0], ["O", "6i", 0.1741, 0.8259, 0.7036]]}}, "values": {"formation_energy_eV_per_atom": -2.856, "energy_above_hull_meV_per_atom": 123, "cohesive_energy_eV_per_atom": 6.04, "band_gap_eV": 1.36, "gap_is_direct": true, "least_direct_gap_eV": 1.36, "density_g_per_cm3": 6.16, "volume_Å3_per_atom": 15.46, "magnetic_order": "none", "formation_energy_with_spin_orbit_eV_per_atom": -2.854, "band_gap_with_spin_orbit_eV": 1.34, "least_direct_gap_with_spin_orbit_eV": 1.34, "dimensions_of_bonding": 3, "is_polar": false, "nearest_neighbours_Å": {"Nb–O": 1.9, "Sn–O": 2.38, "Ba–O": 2.88}, "neighbours": {"Ba1": "12 O (6 at 2.88 and 6 at 2.96 Å) [BaO₁₂ cuboctahedron]", "Ba2": "12 O (3 at 2.88, 6 at 2.96 and 3 at 3.47 Å) [BaO₁₂ cuboctahedron]", "Sn": "6 O at 2.38 Å [SnO₆ octahedron, angles 81 to 99°]", "Nb": "6 O (3 at 1.90 and 3 at 2.13 Å) [NbO₆ octahedron, uneven bonds, angles 88 to 95°]", "O1": "2 Nb at 2.13 Å (180° apart) and 4 Ba (2 at 2.88 and 2 at 2.96 Å)", "O2": "1 Nb at 1.90 Å, 1 Sn at 2.38 Å (Nb–O–Sn 170°) and 4 Ba (1 at 2.88, 2 at 2.96 and 1 at 3.47 Å)"}, "shortest_distances_of_other_pairs_Å": {"Ba–Nb": 3.57, "Ba–Sn": 3.73}, "lowest_mixture_of_other_formulas": [{"formula": "Ba5Nb4O15", "space_group": "P-3m1", "share_of_atoms": 0.8, "formation_energy_eV_per_atom": -3.21, "structure_is_from": "the Materials Project"}, {"formula": "BaSnO3", "space_group": "Pm-3m", "share_of_atoms": 0.167, "formation_energy_eV_per_atom": -2.463, "structure_is_from": "the Materials Project"}, {"formula": "Sn", "share_of_atoms": 0.033}], "energy_above_that_mixture_meV_per_atom": 123}, "notes_on_the_results": {"notes": ["Through its 12 O, Ba1 shares faces with 6 Ba, 2 Sn and 6 Nb, and corners with 12 Ba. Through its 12 O, Ba2 shares faces with 6 Ba, 3 Sn and 5 Nb, and corners with 12 Ba. Through its 6 O, Sn shares faces with 8 Ba, and corners with 6 Nb. Through its 6 O, Nb shares faces with 8 Ba, and corners with 3 Sn and 3 Nb (Nb–O–Nb 180°).", "The formation energy is relative to bcc Ba, grey Sn, bcc Nb and O₂ molecules.", "No moments survive from a start with parallel spins.", "The band gap is direct, at A."]}, "run_times": {"relaxation_and_ground_state": ["The learned potential PET-MAD, first guess at the structure, which DFT may not use (15 atoms): 11 s on 4 vCPUs (AMD EPYC).", "r²SCAN single point, 3 runs (15 atoms): from 7 s (36 k-points) to 16 s (240 k-points) on 4 vCPUs (AMD EPYC), summing to 34 s.", "r²SCAN relaxation (15 atoms, 48 k-points, 6 steps): 14 s on 4 vCPUs (AMD EPYC).", "r²SCAN single point with band energies, 2 runs (15 atoms, 48 k-points): 7 s (bands at 6 k-points) and 18 s (bands at 39 k-points) on 4 vCPUs (AMD EPYC).", "r²SCAN+SOC single point with band energies (15 atoms, 36 k-points, bands at 9 k-points): 9 s on 16 vCPUs (AMD EPYC).", "Together these used 8.0 vCPU-minutes."]}}